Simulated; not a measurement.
{"formula": "InN", "space_group": "P6_3mc", "property": "a first look at the phonon spectrum and its stability", "method": {"name": "harmonic phonons in a learned potential, starting from the crystal as relaxed in r²SCAN", "program": "the learned potential PET-MAD", "settings": {"potential": "PET-MAD"}, "run_in": "PET-MAD", "by_quantity": ["standard entropy: PET-MAD, harmonic, on a structure that the potential relaxed and DFT didn't, at 298 K", "heat capacity: PET-MAD, harmonic, at constant volume, on a structure that the potential relaxed and DFT didn't, at 298 K", "highest phonon at Γ without LO–TO splitting: PET-MAD, harmonic, on a structure that the potential relaxed and DFT didn't"], "in_general": "The potential, and not DFT, relaxes the crystal. Force constants come from moving each atom in a supercell. A potential has no electric fields or spins, so the LO–TO splitting is missing. In PET-MAD, 14 of 217 non-magnetic crystals known at room temperature have imaginary modes, and nine in ten of the stable ones' entropies lie within 8% of measured ones (CRC Handbook; Robie and Hemingway, 1995). The potential gives the forces, and no DFT is run. Our own scripts relax the crystal, and find the force constants and frequencies at the calculated wavevectors. phonopy interpolates, and the scripts sum over its modes."}, "notes": ["Dispersion: every mode's frequency in cm⁻¹ along three lines from Γ, in the reciprocal axes of the conventional cell, up to the wave that doubles the primitive cell. A point with * is interpolated."], "structure": {"cell": {"a": 3.548, "c": 5.722}, "sites": [["In", "2b", "1/3", "2/3", 0], ["N", "2b", "1/3", "2/3", 0.3794]], "relaxed_in": "r²SCAN", "starting_structure": "a measured one from the Crystallography Open Database"}, "values": {"has_no_imaginary_phonon_by_a_learned_potential": true, "lowest_optical_phonon_at_Γ_(negative_if_imaginary)_by_a_learned_potential_in_cm⁻¹": 87, "highest_phonon_at_Γ_without_the_LO_shift_by_a_learned_potential_in_cm⁻¹": 572, "lowest_phonon_among_the_waves_that_double_the_cell_(negative_if_imaginary)_by_a_learned_potential_in_cm⁻¹": 66, "most_imaginary_phonon_(negative_or_0_if_there_is_none)_by_a_learned_potential_in_cm⁻¹": 0, "top_of_the_phonon_spectrum_by_a_learned_potential_in_cm⁻¹": 612, "mean_phonon_frequency_by_a_learned_potential_in_cm⁻¹": 333, "ratio_of_the_lowest_phonon_gap's_upper_edge_to_its_lower_(1_if_there_is_no_gap)_by_a_learned_potential": 1.9, "zero-point_energy_by_a_learned_potential_in_meV_per_atom": 62.0, "vibrational_entropy_at_298_K_by_a_learned_potential_in_J/(K·mol_of_atoms)": 22.5, "harmonic_heat_capacity_at_298_K_by_a_learned_potential_in_J/(K·mol_of_atoms)": 19.4}, "notes_on_the_results": {"notes": ["Harmonic phonons in the learned potential PET-MAD, which learned r²SCAN, from moving each atom in a supercell at least 14 Å across. The potential itself relaxed the crystal, to 15.54 Å³ per atom, and every value here is for that structure, which DFT didn't relax.", "Stability: no mode is imaginary at the wavevectors that were calculated, and the interpolation finds none between them, though it can miss a weak instability to a uniform strain.", "At Γ the optical modes are at 87 (×2), 223, 440, 468 (×2), 486 (×2) and 572 cm⁻¹. The whole spectrum's top is 612 cm⁻¹.", "On the zone's boundary, where a wave doubles the cell, the lowest mode at each point is 66 cm⁻¹ at A, 82 cm⁻¹ at M and 100 cm⁻¹ at L. The softest has 91% of its kinetic energy on In, and moves the atoms mostly perpendicular to c.", "Branches, with each element's share of their kinetic energy: 6 from 0 to 231 cm⁻¹ (95% In); 6 from 440 to 612 cm⁻¹ (95% N). The gap between them is 209 cm⁻¹ wide, and the frequency of its upper edge is 1.90 times that of its lower edge.", "The mean frequency is 333 cm⁻¹. By element it is 157 for In and 509 for N. At 298 K the root-mean-square displacement along one axis, averaged over all directions, is 0.073 Å for In and 0.077 Å for N.", "The zero-point energy is 62.0 meV per atom, and the vibrational free energy, with it, is 28 meV per atom at 298 K, −68 at 600 K and −251 at 1000 K. At 298 K the entropy is 22.5 and the heat capacity at constant volume 19.4 J/(K·mol of atoms), which is 78% of 3R. These leave out anharmonicity, thermal expansion and any part of the electrons or spins.", "Along (ζ, 0, 0), ζ = 0: 0 (×3), 87 (×2), 223, 440, 468 (×2), 486 (×2), 572; ζ = 1/8*: 34, 35, 76, 92, 113, 217, 445, 472, 492, 506, 525, 569; ζ = 1/4: 63, 70, 108, 141, 150, 207, 458, 478, 507, 541, 561, 600; ζ = 3/8*: 78, 100, 120, 158, 189, 210, 478, 485, 519, 545, 561, 607; ζ = 1/2: 82, 114, 121, 152, 206, 218, 489, 490, 523, 536, 570, 584.", "Along (ζ, ζ, 0), ζ = 0: as above; ζ = 1/6*: 79, 85, 123, 153, 153, 204, 464, 497, 514, 545, 557, 601; ζ = 1/4: 111, 117, 148, 151, 188, 204, 489, 520, 535, 540, 556, 583; ζ = 1/3*: 132, 133 (×2), 157, 196 (×2), 513 (×2), 537, 550 (×2), 568; ζ = 1/2: 82, 114, 121, 152, 206, 218, 489, 490, 523, 536, 570, 584.", "Along (0, 0, ζ), ζ = 0: as above; ζ = 1/8*: 19 (×2), 43, 86 (×2), 218, 468 (×2), 482, 485 (×2), 575; ζ = 1/4: 37 (×2), 82, 82 (×2), 205, 470 (×2), 483 (×2), 554, 578; ζ = 3/8*: 53 (×2), 76 (×2), 119, 184, 473 (×2), 480 (×2), 580, 590; ζ = 1/2: 66 (×4), 155 (×2), 476 (×4), 588 (×2)."]}, "run_times": {"this_calculation": ["The learned potential PET-MAD, relaxation, and finite-displacement phonons in a supercell (256 atoms, 24 displacements): 31 s on 4 vCPUs (AMD EPYC).", "phonopy, phonon spectrum and thermal properties from given force constants (4 atoms): 2 s on 4 vCPUs (AMD EPYC).", "phonopy, phonon dispersion from given force constants (4 atoms): 1 s on 4 vCPUs (AMD EPYC).", "Together these used 2.3 vCPU-minutes."]}}